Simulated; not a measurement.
{"material": "Os(0001) on W-ended WC(0001) (tungsten carbide structure)", "family": "metal films on conducting carbides and nitrides", "design": {"metal": "Os(0001)", "substrate": "WC(0001):W"}, "interface": "Os(0001) on W-ended WC(0001) (tungsten carbide structure)", "metal_structure": "hcp", "model": "A clean film on a clean face, at 0 K. It is strained to a common cell with at least six of its atoms to a layer, and never to a smaller one or a multiple of that, even where the two lattices match, so it usually meets the face at many different sites. The work of adhesion is the work to part them, or twice the metal's surface energy if that is less. The contact angle follows from it by the Young–Dupré equation.", "method": "r²SCAN+rVV10 with PAW at 450 eV, in the DFT code. The learned potential PET-MAD searched for the face's reconstruction and the film's placing, and DFT relaxed the lowest that it found, with the ceramic's lower half held and the film's outer layers rigid. There is no dipole correction. Each material's crystal and surface energy, and an insulator's band edges, were calculated once beforehand, and aren't among this design's timed runs.", "check_against_measurements": {"summary": "The work of adhesion was compared with published wetting, mostly read at second hand (Samsonov 1980, Xiao 1996, Nicholas 1998, Frage 2002, and others). Nearly all is of liquid drops, whose works were divided by 0.78, the median ratio of the liquids' measured tensions to the calculated surface energies. Only six pairs on these crystals were scored, too few for a verdict. Changes between Ag, Cu, Co and Ni on TiN were 0.89 J/m² off, against 1.68 for predicting none. The one change of substrate was 2.7 J/m² off, against a single doubtful angle for Co on ZrN, so the least change is supported only for a change of metal. On TiN and TiC, Ag, Cu, Co and Sn came out 0.5 to 1.2 J/m² too high. Pairs that reacted in the laboratory or were disputed were left out, though some are allowed here, such as Co on TiC. The angle was not scored, and the height is unchecked. Those six are all on the rock salt structure. Two that were found later, Cu on Mo₂C and Ag on Ti₂SnC, were missed by 0.1 and 0.2 J/m². The second was calculated to wet fully, so its value is just twice silver's surface energy. The other structures are unchecked, as are films of Sb, Bi and compounds.", "properties": {"work of adhesion": {"bar": "missed, with an error in a change of 1.30 J/m² where at most 0.45 was allowed, on 4 independent changes where 8 were needed", "least_change_taken_as_resolved": "1.5 J/m²"}}}, "work_of_adhesion_J_per_m2": 6.19, "work_to_part_J_per_m2": 6.19, "work_to_part_before_sides_relax_J_per_m2": 6.65, "work_to_part_by_PET_MAD_J_per_m2": 5.72, "contact_angle_degrees": 46, "metal_surface_energy_J_per_m2": 3.64, "ceramic_surface_energy_mean_of_both_faces_J_per_m2": 5.39, "first_layer_above_highest_ceramic_atom_angstrom": 2.27, "first_layer_to_nearest_ceramic_atom": {"Os–W": {"least_angstrom": 2.49, "mean_angstrom": 2.59}, "Os–C": {"least_angstrom": 3.66, "mean_angstrom": 3.8}}, "area_angstrom2": 87.8, "film_principal_strains": [0.0228, 0.0228], "angle_as_laid_between_film_shortest_in_plane_bond_and_face_shortest_repeat_degrees": 16.1, "k_mesh": [3, 3, 1], "structure_relaxed_by_PET_MAD": {"cell_angstrom": [[-8.72, 5.035, 0.0], [-8.72, -5.035, 0.0], [0.0, 0.0, 26.573]], "elements": ["W", "W", "W", "W", "W", "W", "W", "W", "W", "W", "W", "W", "C", "C", "C", "C", "C", "C", "C", "C", "C", "C", "C", "C", "W", "W", "W", "W", "W", "W", "W", "W", "W", "W", "W", "W", "C", "C", "C", "C", "C", "C", "C", "C", "C", "C", "C", "C", "W", "W", "W", "W", "W", "W", "W", "W", "W", "W", "W", "W", "C", "C", "C", "C", "C", "C", "C", "C", "C", "C", "C", "C", "Os", "Os", "Os", "Os", "Os", "Os", "Os", "Os", "Os", "Os", "Os", "Os", "Os", "Os", "Os", "Os", "Os", "Os", "Os", "Os", "Os", "Os", "Os", "Os", "Os", "Os", "Os", "Os", "Os", "Os", "Os", "Os", "Os", "Os", "Os", "Os", "Os", "Os", "Os", "Os", "Os", "Os", "Os", "Os", "Os", "Os", "Os", "Os", "Os", "Os", "Os", "Os"], "positions_angstrom": [[-14.658, -0.077, 12.34], [-11.623, 0.075, 12.322], [-10.232, 2.486, 12.321], [-10.125, -2.426, 12.333], [-8.593, -0.065, 12.342], [-7.39, 2.432, 12.297], [-7.219, -2.602, 12.333], [-5.673, -0.074, 12.298], [-13.087, -2.367, 12.296], [-4.298, -2.557, 12.322], [-2.908, 0.141, 12.34], [-8.819, -5.033, 12.334], [-14.591, -1.699, 10.903], [-11.609, -1.651, 10.902], [-10.14, 0.817, 10.908], [-10.174, -4.151, 10.895], [-8.683, -1.7, 10.896], [-7.22, 0.796, 10.903], [-7.307, -4.218, 10.897], [-5.801, -1.711, 10.902], [-4.35, 0.897, 10.904], [-13.117, 0.82, 10.91], [-2.905, -1.64, 10.909], [-8.752, 3.359, 10.902], [-14.548, -0.005, 9.475], [-11.626, 0.003, 9.475], [-10.176, 2.518, 9.475], [-10.168, -2.508, 9.472], [-8.709, -0.01, 9.475], [-7.274, 2.508, 9.469], [-7.263, -2.526, 9.472], [-5.802, -0.002, 9.469], [-4.365, 2.528, 9.469], [-4.36, -2.52, 9.475], [-2.904, 0.015, 9.475], [-0.01, 0.001, 9.472], [-5.813, 3.356, 8.089], [-11.627, -1.678, 8.089], [-10.173, 0.839, 8.089], [-1.453, 0.839, 8.089], [-8.72, -1.678, 8.089], [-7.267, 0.839, 8.089], [-7.267, -4.196, 8.089], [-5.813, -1.678, 8.089], [-4.36, 0.839, 8.089], [-13.08, 0.839, 8.089], [-2.907, -1.678, 8.089], [-8.72, 3.356, 8.089], [-14.537, 0.001, 6.59], [-11.63, 0.001, 6.59], [-10.177, 2.518, 6.59], [-10.177, -2.516, 6.59], [-8.723, 0.001, 6.59], [-7.27, 2.518, 6.59], [-7.27, -2.516, 6.59], [-5.817, 0.001, 6.59], [-4.363, 2.518, 6.59], [-4.363, -2.516, 6.59], [-2.91, 0.001, 6.59], [-0.003, 0.001, 6.59], [-5.82, 3.357, 5.5], [-11.633, -1.677, 5.5], [-10.18, 0.84, 5.5], [-1.46, 0.84, 5.5], [-8.727, -1.677, 5.5], [-7.273, 0.84, 5.5], [-7.273, -4.195, 5.5], [-5.82, -1.677, 5.5], [-4.367, 0.84, 5.5], [-13.087, 0.84, 5.5], [-2.913, -1.677, 5.5], [-8.727, 3.357, 5.5], [-9.534, 3.623, 14.612], [-12.306, 4.296, 14.67], [-14.36, 2.562, 14.607], [-16.26, 0.604, 14.578], [-15.133, 5.261, 14.697], [-17.089, 3.263, 14.578], [-18.984, 1.214, 14.58], [-17.765, 6.012, 14.663], [-19.731, 3.937, 14.611], [-21.682, 1.922, 14.704], [-20.349, 6.732, 14.654], [-22.264, 4.85, 14.666], [-15.519, 7.988, 14.698], [-17.861, 0.156, 16.775], [-11.816, 5.907, 16.782], [-13.913, 4.039, 16.761], [-15.899, 2.107, 16.774], [-14.54, 6.734, 16.788], [-16.612, 4.789, 16.781], [-18.569, 2.829, 16.774], [-17.185, 7.536, 16.759], [-19.255, 5.543, 16.769], [-21.237, 3.588, 16.761], [-11.15, 3.239, 16.771], [-13.206, 1.346, 16.77], [-23.902, 4.467, 16.782], [-9.618, 3.635, 18.917], [-12.301, 4.41, 18.917], [-14.313, 2.473, 18.917], [-16.325, 0.537, 18.917], [-14.984, 5.184, 18.917], [-16.996, 3.248, 18.917], [-19.008, 1.312, 18.917], [-17.667, 5.959, 18.917], [-19.679, 4.022, 18.917], [-21.692, 2.086, 18.917], [-20.35, 6.733, 18.917], [-22.362, 4.797, 18.917], [-15.655, 7.895, 18.917], [-17.89, 0.15, 21.073], [-11.854, 5.959, 21.073], [-13.866, 4.022, 21.073], [-15.878, 2.086, 21.073], [-14.537, 6.733, 21.073], [-16.549, 4.797, 21.073], [-18.561, 2.861, 21.073], [-17.22, 7.508, 21.073], [-19.232, 5.572, 21.073], [-21.244, 3.635, 21.073], [-11.183, 3.248, 21.073], [-13.195, 1.312, 21.073], [-23.928, 4.41, 21.073]]}, "structure_relaxed_by_DFT": {"cell_angstrom": [[-8.72, 5.035, 0.0], [-8.72, -5.035, 0.0], [0.0, 0.0, 26.573]], "elements": ["W", "W", "W", "W", "W", "W", "W", "W", "W", "W", "W", "W", "C", "C", "C", "C", "C", "C", "C", "C", "C", "C", "C", "C", "W", "W", "W", "W", "W", "W", "W", "W", "W", "W", "W", "W", "C", "C", "C", "C", "C", "C", "C", "C", "C", "C", "C", "C", "W", "W", "W", "W", "W", "W", "W", "W", "W", "W", "W", "W", "C", "C", "C", "C", "C", "C", "C", "C", "C", "C", "C", "C", "Os", "Os", "Os", "Os", "Os", "Os", "Os", "Os", "Os", "Os", "Os", "Os", "Os", "Os", "Os", "Os", "Os", "Os", "Os", "Os", "Os", "Os", "Os", "Os", "Os", "Os", "Os", "Os", "Os", "Os", "Os", "Os", "Os", "Os", "Os", "Os", "Os", "Os", "Os", "Os", "Os", "Os", "Os", "Os", "Os", "Os", "Os", "Os", "Os", "Os", "Os", "Os"], "positions_angstrom": [[-14.649, -0.049, 12.315], [-11.656, 0.046, 12.292], [-10.195, 2.474, 12.293], [-10.116, -2.438, 12.301], [-8.622, -0.07, 12.317], [-7.399, 2.435, 12.272], [-7.231, -2.602, 12.301], [-5.674, -0.077, 12.272], [-13.084, -2.356, 12.271], [-4.31, -2.516, 12.294], [-2.891, 0.124, 12.317], [-8.814, -5.02, 12.301], [-14.605, -1.7, 10.919], [-11.609, -1.65, 10.894], [-10.142, 0.806, 10.923], [-10.17, -4.143, 10.889], [-8.678, -1.704, 10.888], [-7.21, 0.788, 10.919], [-7.312, -4.216, 10.888], [-5.801, -1.707, 10.894], [-4.344, 0.914, 10.921], [-13.128, 0.83, 10.922], [-2.893, -1.632, 10.925], [-8.751, 3.36, 10.895], [-14.551, -0.002, 9.47], [-11.63, 0.004, 9.467], [-10.175, 2.514, 9.467], [-10.168, -2.506, 9.465], [-8.709, -0.012, 9.47], [-7.274, 2.508, 9.464], [-7.261, -2.527, 9.465], [-5.802, -0.002, 9.464], [-4.364, 2.529, 9.464], [-4.356, -2.516, 9.467], [-2.901, 0.017, 9.47], [-0.012, 0.001, 9.465], [-5.813, 3.356, 8.089], [-11.627, -1.678, 8.089], [-10.173, 0.839, 8.089], [-1.453, 0.839, 8.089], [-8.72, -1.678, 8.089], [-7.267, 0.839, 8.089], [-7.267, -4.196, 8.089], [-5.813, -1.678, 8.089], [-4.36, 0.839, 8.089], [-13.08, 0.839, 8.089], [-2.907, -1.678, 8.089], [-8.72, 3.356, 8.089], [-14.537, 0.001, 6.59], [-11.63, 0.001, 6.59], [-10.177, 2.518, 6.59], [-10.177, -2.516, 6.59], [-8.723, 0.001, 6.59], [-7.27, 2.518, 6.59], [-7.27, -2.516, 6.59], [-5.817, 0.001, 6.59], [-4.363, 2.518, 6.59], [-4.363, -2.516, 6.59], [-2.91, 0.001, 6.59], [-0.003, 0.001, 6.59], [-5.82, 3.357, 5.5], [-11.633, -1.677, 5.5], [-10.18, 0.84, 5.5], [-1.46, 0.84, 5.5], [-8.727, -1.677, 5.5], [-7.273, 0.84, 5.5], [-7.273, -4.195, 5.5], [-5.82, -1.677, 5.5], [-4.367, 0.84, 5.5], [-13.087, 0.84, 5.5], [-2.913, -1.677, 5.5], [-8.727, 3.357, 5.5], [-9.541, 3.619, 14.557], [-12.351, 4.292, 14.605], [-14.349, 2.541, 14.557], [-16.274, 0.593, 14.535], [-15.124, 5.264, 14.639], [-17.077, 3.248, 14.535], [-18.976, 1.227, 14.536], [-17.739, 6.047, 14.603], [-19.724, 3.947, 14.557], [-21.697, 1.913, 14.642], [-20.347, 6.727, 14.596], [-22.242, 4.804, 14.603], [-15.51, 7.967, 14.64], [-17.867, 0.151, 16.729], [-11.827, 5.915, 16.739], [-13.901, 4.025, 16.728], [-15.897, 2.094, 16.729], [-14.537, 6.726, 16.748], [-16.593, 4.786, 16.738], [-18.565, 2.828, 16.729], [-17.195, 7.525, 16.726], [-19.236, 5.551, 16.721], [-21.235, 3.594, 16.726], [-11.171, 3.244, 16.721], [-13.204, 1.315, 16.72], [-23.909, 4.444, 16.739], [-9.618, 3.628, 18.826], [-12.301, 4.402, 18.826], [-14.313, 2.466, 18.826], [-16.326, 0.53, 18.826], [-14.984, 5.177, 18.826], [-16.996, 3.241, 18.826], [-19.009, 1.304, 18.826], [-17.667, 5.952, 18.826], [-19.68, 4.015, 18.826], [-21.692, 2.079, 18.826], [-20.35, 6.726, 18.826], [-22.363, 4.79, 18.826], [-15.655, 7.888, 18.826], [-17.891, 0.142, 20.982], [-11.854, 5.952, 20.982], [-13.866, 4.015, 20.982], [-15.878, 2.079, 20.982], [-14.537, 6.726, 20.982], [-16.549, 4.79, 20.982], [-18.562, 2.853, 20.982], [-17.22, 7.501, 20.982], [-19.232, 5.564, 20.982], [-21.245, 3.628, 20.982], [-11.183, 3.241, 20.982], [-13.195, 1.304, 20.982], [-23.928, 4.402, 20.982]]}, "run_times": ["search of a film's placings with PET-MAD (124 atoms): 61 s on 16 vCPUs (AMD EPYC).", "r²SCAN+rVV10 relaxation of a slab, 5 runs (52 to 124 atoms): 49 to 466 s each on 16 vCPUs (AMD EPYC, Intel Xeon)."]}